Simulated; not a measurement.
{"formula": "Ca2PdZn6", "space_group": "P-3m1", "property": "relaxed structure and formation energy", "method": {"name": "r²SCAN", "program": "dft", "known_error": "On alloys and other crystals with few anions or none in our tests, it missed measured formation enthalpies by 0.05 eV per atom and volumes by 1.5% on average. Its competing phases and elements may have used any of our builds. Put on one zero, their energies agreed within 0.13 meV per atom in nine of ten, but about one magnetic run in fifty ended in another state."}, "notes": ["A learned potential took the relaxation's first steps, and DFT finished it. No distortion of lower symmetry was looked for, except any that an order of spins or orbitals brings, so the crystal may be unstable against one.", "The hull is built from a list of measured and predicted phases of these elements, in the same method. Most of those were relaxed by a learned potential and then loosely by DFT, which in a few left the potential's cell as it was.", "In our tests the cohesive energies of 22 transition metals missed by 0.4 eV per atom on average, and a compound carries its elements' errors in proportion.", "The states at the Fermi level are averaged over about 0.1 eV.", "The formation energy is relative to fcc Ca, fcc Pd (ferromagnetic in r²SCAN, unlike the real metal; the moments lower that metal by about 10 meV per Pd atom) and hcp Zn.", "Our list of phases has no other structure of this formula, so none was compared."], "structure": {"cell": {"a": 5.62, "c": 5.949}, "sites": [["Ca", "2d", "1/3", "2/3", 0.1387], ["Pd", "1a", 0, 0, 0], ["Zn", "6i", 0.1749, 0.8251, 0.6641]], "relaxed_in": "r²SCAN", "before_relaxation": {"source": "a calculated one from the Alexandria database", "space_group": "P-3m1", "cell": {"a": 5.792, "c": 5.837}, "sites": [["Ca", "2d", "1/3", "2/3", 0.1476], ["Pd", "1a", 0, 0, 0], ["Zn", "6i", 0.1771, 0.8229, 0.6647]]}}, "values": {"formation_energy_eV_per_atom": -0.351, "energy_above_hull_meV_per_atom": 41, "cohesive_energy_eV_per_atom": 2.25, "band_gap_eV": 0.0, "states_at_fermi_level_per_eV_per_atom": 0.4, "unenhanced_sommerfeld_coefficient_mJ_per_K2_per_mol_of_atoms": 0.95, "density_g_per_cm3": 5.91, "volume_Å3_per_atom": 18.08, "magnetic_order": "none", "dimensions_of_bonding": 3, "is_polar": false, "nearest_neighbours_Å": {"Zn–Zn": 2.59, "Pd–Zn": 2.63, "Ca–Zn": 3.05}, "neighbours": {"Ca": "12 Zn (6 at 3.05, 3 at 3.22 and 3 at 3.49 Å), 3 Pd at 3.35 Å and 3 Ca at 3.64 Å", "Pd": "6 Zn at 2.63 Å and 6 Ca at 3.35 Å [icosahedron]", "Zn": "6 Zn (2 at 2.59, 2 at 2.67 and 2 at 2.95 Å), 1 Pd at 2.63 Å and 4 Ca (2 at 3.05, 1 at 3.22 and 1 at 3.49 Å)"}, "lowest_mixture_of_other_formulas": [{"formula": "CaZn5", "space_group": "P6/mmm", "share_of_atoms": 0.333, "formation_energy_eV_per_atom": -0.263, "structure_is_from": "the Materials Project"}, {"formula": "CaPd2Zn3", "space_group": "P6/mmm", "share_of_atoms": 0.333, "formation_energy_eV_per_atom": -0.596, "structure_is_by_analogy": true}, {"formula": "CaZn2", "space_group": "Imma", "share_of_atoms": 0.333, "formation_energy_eV_per_atom": -0.318, "structure_is_from": "the Materials Project"}], "energy_above_that_mixture_meV_per_atom": 41}, "notes_on_the_results": {"notes": ["The relaxed crystal is itself among the listed phases, one from Alexandria.", "No lower state came from starting with parallel spins."]}, "run_times": {"relaxation_and_ground_state": ["The learned potential PET-MAD, first guess at the structure, which DFT may not use (9 atoms): 12 s on 4 vCPUs (AMD EPYC).", "r²SCAN single point, 5 runs (9 atoms): from 8 s (4×4×4 k-mesh, spin-polarised) to 18 s (675 k-points) on 4 vCPUs (AMD EPYC), summing to 59 s.", "r²SCAN relaxation (9 atoms, 336 k-points, 5 steps): 7 s on 16 vCPUs (AMD EPYC).", "r²SCAN single point with band energies (9 atoms, 336 k-points, bands at 189 k-points): 12 s on 16 vCPUs (AMD EPYC).", "Together these used 9.8 vCPU-minutes."]}}